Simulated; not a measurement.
{"formula": "CuZnGaSe3", "space_group": "Cm", "property": "point defect", "of": {"defect": "Si on Ga's site"}, "method": {"name": "HSE06 supercell at one k-point, with the atoms held where r²SCAN left them after a search in PBEsol, and corrected for its size", "program": "VASP 6.6.1, with our DFT code for the band gap and the permittivities, and pydefect 0.10.1 for the correction", "known_error": "Twenty donors' levels were 0.13 eV from measured ones on average, but the eight deeper than 0.1 eV were 0.3 off and the worst 1.2."}, "notes": ["Only the nearest neighbours are listed, so longer bonds may be left out.", "A shallow level's depth isn't the hybrid's own, since the model takes its mass and permittivity from the study in r²SCAN.", "The remaining notes are on the crystal's structure and ground state.", "r²SCAN puts Cu's and Ag's filled d levels too high, so such a compound's gap is typically 0.6 to 1.1 eV too narrow, and can close."], "caution": "Some of these results are doubtful; see the notes after them.", "structure": {"cell": {"a": 13.153, "b": 3.971, "c": 5.63, "beta": 115.33}, "sites": [["Cu", "2a", 0, 0, 0], ["Zn", "2a", 0.3358, 0, 0.3422], ["Ga", "2a", 0.6635, 0, 0.6838], ["Se", "2a", 0.1636, 0, 0.4212], ["Se", "2a", 0.4996, 0, 0.763], ["Se", "2a", 0.8347, 0, 0.0857]], "relaxed_in": "r²SCAN", "starting_structure": "a calculated one from the Materials Project"}, "values": {"host_band_gap_eV": 1.19, "stable_charges": [1, 0], "transition_levels": [{"charges": "+1/0", "above_valence_band_eV": 1.18, "below_conduction_band_eV": 0.01, "kind": "shallow donor"}]}, "ground_state": {"method": "r²SCAN", "program": "our DFT code", "energy_above_hull_meV_per_atom": 15, "magnetic_order": "none"}, "notes_on_the_results": {"notes": ["Charges from +1 to −1 were calculated, in a supercell of 48 atoms whose images lie 9.7 Å apart. There, at one mean-value k-point, away from Γ, VASP relaxed twelve defect structures with PBEsol, and then, with r²SCAN, the best at each charge that the defect held. A relaxation stops, often at its first step in the second functional, once it is predicted to gain under 4 meV more in the first or 8 meV in the second, and that gain is counted. One that runs out of steps may have up to 50 meV left. The size correction (after Kumagai and Oba) uses a static permittivity of 10.3 to 10.9 by axis, from our DFT code's perturbation theory with r²SCAN. That functional gives this crystal a direct gap of only 0.43 eV, so the permittivity is a rough one, from a coarse k-mesh that avoids the points of high symmetry.", "VASP then ran HSE06 on three of the defect's structures and on the perfect cell, with the atoms held. Those are the states that were stable in r²SCAN or might become so, and the hybrid hasn't tested any other charge. The valence-band top is the perfect cell's highest level, moved by r²SCAN's step from its k-point to the true top, and the gap of 1.2 eV is HSE06's by our DFT code.", "As the Fermi level rises through the gap, the defect's charge goes from +1 to 0. (+1/0) is shallow: no deeper state of its electron was found, and a hydrogen-like model with a calculated band mass of 0.12 free-electron masses binds it by roughly 0.014 eV. No negative state was found to be stable in the gap (though the crossing (+1/−1) lies only 0.30 eV inside the conduction band).", "Counting from the valence-band top, the study from r²SCAN's energies, in the same gap, has (+1/0) shallow, about 0.014 eV from the conduction-band bottom by a hydrogen-like model.", "At a charge of +1, it has 4 Se at 2.29 to 2.38 Å, where Ga had 4 Se at 2.38 to 2.48 Å."]}, "run_times": {"this_property": ["Our DFT code, r²SCAN single point (6 atoms, 64 k-points): 9 s on 4 vCPUs (AMD EPYC).", "Our DFT code, HSE06 single point with band energies (6 atoms, 135 k-points, bands at 3 k-points): 2.0 min on 16 vCPUs (AMD EPYC).", "Our DFT code, r²SCAN single point with band energies (6 atoms, 135 k-points, bands at 4 k-points): 13 s on 4 vCPUs (AMD EPYC).", "Our DFT code, r²SCAN DFPT permittivity and Born charges with their ground state (6 atoms, 72 k-points): 1.7 min on 16 vCPUs (AMD EPYC).", "Our DFT code, r²SCAN DFPT Γ-point phonons with their ground state (6 atoms, 72 k-points): 6.8 min on 16 vCPUs (AMD EPYC).", "pydefect, finite-size charge corrections, 19 runs: 2 to 4 s each on 4 vCPUs, summing to 46 s.", "Its runs, timed or not, include those on the perfect crystal, and the semilocal search for the defect's structures."]}}